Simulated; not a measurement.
{"formula": "Y2ScNi", "space_group": "Imm2", "property": "magnetic ground state among collinear orders", "method": {"name": "r²SCAN", "program": "dft", "known_error": "On metals of V to Ni other than oxides and halides in our tests, it told rightly whether a magnet has a net moment or is an antiferromagnet in 82 of 96, made strong magnets' net moments 14% too large on average, and gave moments to 13 of 22 that have no magnetic order. Its competing phases and elements may have used any of our builds. Put on one zero, their energies agreed within 0.13 meV per atom in nine of ten, but about one magnetic run in fifty ended in another state."}, "structure": {"cell": {"a": 3.467, "b": 5.18, "c": 10.738}, "sites": [["Y", "2a", 0, 0, 0], ["Y", "2b", 0, 0.5, 0.1956], ["Sc", "2a", 0, 0, 0.385], ["Ni", "2b", 0, 0.5, 0.7068]], "relaxed_in": "r²SCAN", "starting_structure": "a calculated one from the Alexandria database"}, "values": {"magnetic_order": "none", "kind_of_order_is_decided_in_this_method": true, "net_moment_μB_per_formula_unit": 0.0}, "ground_state": {"method": "r²SCAN", "program": "dft", "energy_above_hull_meV_per_atom": 95}, "notes_on_the_results": {"notes": ["Another structure of this formula, one from Alexandria in space group Pnma, lies 60 meV per atom below the crystal.", "No lower state came from starting with parallel or opposed spins."]}}